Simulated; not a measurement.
{"formula": "Ag2Cr3TaS8", "space_group": "Pm", "property": "magnetic ground state among collinear orders", "method": {"name": "r²SCAN", "program": "dft", "known_error": "On metals of V to Ni other than oxides and halides in our tests, it told rightly whether a magnet has a net moment or is an antiferromagnet in 82 of 96, made strong magnets' net moments 14% too large on average, and gave moments to 13 of 22 that have no magnetic order. Its competing phases and elements may have used any of our builds. Put on one zero, their energies agreed within 0.13 meV per atom in nine of ten, but about one magnetic run in fifty ended in another state."}, "notes": ["The moments are spins alone, and a site's is that within a sphere whose radius is about 0.4 of its atom's shortest bond.", "A label such as Cr3 counts that element's sites, in the structure's order.", "The values with spin–orbit coupling rest on a further run, with no atom moved and the spins started along c. All the others leave it out.", "Plain r²SCAN's moments in the antiferromagnetic metals that we tested were about right where the measured ones are large, but 1 to 2 μB too high where those are about 2 μB or less. Plain r²SCAN also gives moments, small or large, to many metals that have no magnetic order.", "Without a U, r²SCAN can turn an insulating sulfide or selenide with moments into a metal, as r²SCAN did GaV₄S₈ in our tests, though most such metals had no gap in HSE06 either."], "caution": "Some of these results are doubtful; see the notes after them.", "structure": {"cell": {"a": 5.946, "b": 3.454, "c": 13.751, "beta": 99.82}, "sites": [["Ag", "1a", 0, 0, 0], ["Ag", "1b", 0.3497, 0.5, 0.556], ["Cr", "1a", -0.0555, 0, 0.7731], ["Cr", "1b", 0.9514, 0.5, 0.2751], ["Cr", "1b", 0.4098, 0.5, 0.7821], ["Ta", "1a", 0.4841, 1, 0.2775], ["S", "1b", 0.3246, 0.5, 0.3776], ["S", "1a", 0.3043, 0, 0.8826], ["S", "1b", 0.588, 0.5, 0.1661], ["S", "1a", 0.5569, 0, 0.684], ["S", "1a", 0.0819, 1, 0.179], ["S", "1b", 0.0502, 0.5, 0.6724], ["S", "1b", 0.7978, 0.5, 0.8711], ["S", "1a", 0.8391, 1, 0.3828]], "relaxed_in": "r²SCAN", "starting_structure": "a calculated one from the Materials Project"}, "values": {"magnetic_order": "antiferromagnetic", "kind_of_order_is_decided_in_this_method": true, "net_moment_μB_per_formula_unit": 0.0, "site_moments_μB": {"Cr3": [2.62, -2.62], "Cr2": [2.65, -2.65], "Cr1": [2.62, -2.62], "S7": [0.05, -0.05], "S2": [0.03, -0.03], "S4": [0.05, -0.05], "S5": [0.04, -0.04]}, "with_spin_orbit": {"sizes_of_spin_moments_μB": {"Cr": 2.63}}, "without_it_on_the_same_k_points": {"sizes_of_spin_moments_μB": {"Cr": 2.63}}, "list_of_orders": [{"order": "spins opposed in none of the Cr1–Cr3 pairs at 3.34 Å, all of the Cr2–Cr3 pairs at 6.96 Å and all of the Cr1–Cr2 pairs at 7.03 Å", "energy_meV_per_magnetic_atom": -2.6}, {"order": "the ground state's order (spins opposed in all of the Cr1–Cr3 pairs at 3.34 Å, all of the Cr2–Cr3 pairs at 6.96 Å and none of the Cr1–Cr2 pairs at 7.03 Å)", "energy_meV_per_magnetic_atom": -1.6}, {"order": "spins opposed in none of the Cr1–Cr3 pairs at 3.34 Å, none of the Cr2–Cr3 pairs at 6.96 Å and all of the Cr1–Cr2 pairs at 7.03 Å", "energy_meV_per_magnetic_atom": -1.4}, {"order": "parallel spins", "energy_meV_per_magnetic_atom": 0}]}, "ground_state": {"method": "r²SCAN", "program": "dft", "energy_above_hull_meV_per_atom": 49}, "notes_on_the_results": {"notes": ["By their coarse meshes of k-points, the list's energies can be several meV off.", "The crystal's relaxation moved far from the starting structure.", "The crystal lies 49 meV per atom above another structure of this formula, one from the Materials Project in space group Pmna.", "Spins are opposed in all of the Cr1–Cr3 pairs at 3.25 Å and in none of the Cr1–Cr1 pairs at 3.45 Å. The spins form (101) layers 2.6 Å apart, two up and two down.", "This is the lowest state found from 32 collinear starts. The list's distances and energies, per Cr, are from rougher runs with fewer k-points, on the structure relaxed from parallel spins. With the two compared states relaxed and with the full k-points, this state lies 10.6 meV per Cr below parallel spins. The order that is lowest in the list ends 8.0 meV per Cr above this one. The list leaves out further states, from −1.2 up."]}}